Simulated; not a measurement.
{"formula": "ScHfNiRu", "space_group": "F-43m", "property": "magnetic ground state among collinear orders", "method": {"name": "r²SCAN", "program": "dft", "known_error": "On metals of V to Ni other than oxides and halides in our tests, it told rightly whether a magnet has a net moment or is an antiferromagnet in 82 of 96, made strong magnets' net moments 14% too large on average, and gave moments to 13 of 22 that have no magnetic order. Its competing phases and elements may have used any of our builds. Put on one zero, their energies agreed within 0.13 meV per atom in nine of ten, but about one magnetic run in fifty ended in another state."}, "notes": ["The moments are spins alone, and a site's is that within a sphere whose radius is about 0.4 of its atom's shortest bond.", "Moments that are too large can reverse the polarisation's sign, as they do in iron.", "The values leave out spin–orbit coupling.", "In our tests r²SCAN made most magnetic metals' net moments too large, a few by over half. A weak moment can be several times too large, and even a large one may not be real."], "caution": "Some of these results are doubtful; see the notes after them.", "structure": {"cell": {"a": 6.375}, "sites": [["Sc", "4a", 0, 0, 0], ["Hf", "4b", 0.5, 0.5, 0.5], ["Ni", "4c", 0.25, 0.25, 0.25], ["Ru", "4d", 0.75, 0.75, 0.75]], "relaxed_in": "r²SCAN", "starting_structure": "a calculated one from the Alexandria database"}, "values": {"magnetic_order": "ferromagnetic", "kind_of_order_is_decided_in_this_method": false, "net_moment_μB_per_formula_unit": 0.19, "magnetisation_T": 0.034, "site_moments_μB": {"Ni": 0.16, "Ru": 0.05}, "spin_polarisation_at_fermi_level_percent": -7}, "ground_state": {"method": "r²SCAN", "program": "dft", "energy_above_hull_meV_per_atom": 72}, "notes_on_the_results": {"notes": ["The polarisation is averaged over about 0.1 eV, and is negative since it favours the minority spin.", "The magnetic order is undecided, since the lowest states are too close to rank with confidence. The values are for one of them. DFT often gives a metal weak moments that the real one lacks, so this one's may not be real.", "No state is clearly lower than this one, of those found from five collinear starts. With the full k-points, and relaxed only where that promised a gain, the best other state, in which the share of Ni–Ni pairs that are opposed is half at 4.51 Å, lies 0.2 meV per Ni lower. That is so slight that parallel spins are shown by convention.", "Its states at the Fermi level have no value with spin–orbit coupling, since the ground state and the further runs with it and without it don't all have the same net moment, which may or may not be the coupling's doing."]}}